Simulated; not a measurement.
{"formula": "GaP", "space_group": "F-43m", "property": "the gap and the moments in a hybrid functional", "method": {"name": "a hybrid functional, starting from the crystal as relaxed in r²SCAN", "program": "dft", "settings": {"hybrid": "r2SCAN0"}, "run_in": "r²SCAN0", "as_run": ["The DFT code calculated the crystal as relaxed in r²SCAN, with no atom moved, in r²SCAN0, which has 25% exact exchange at every range, with the rest of exchange and correlation from r²SCAN."], "in_general": "Bands and any moments are made self-consistent in the hybrid from the ground state's magnetic order, with atoms held and without spin–orbit coupling. The less a crystal screens, the more exact exchange it needs. In our tests against 125 nonmagnetic solids' measured gaps, HSE06 was mostly nearer where PBE0 gave under 5 eV, which averaged 0.5 too wide. PBE0 was nearer above. Beyond 6.5 eV both fell short. The DFT code gives the levels and the moments, and our own scripts find the band edges among them."}, "notes": ["The DFT code calculated the crystal as relaxed in r²SCAN, with no atom moved, in r²SCAN0, which has 25% exact exchange at every range, with the rest of exchange and correlation from r²SCAN."], "structure": {"cell": {"a": 5.451}, "sites": [["Ga", "4a", 0, 0, 0], ["P", "4c", 0.25, 0.25, 0.25]], "relaxed_in": "r²SCAN", "starting_structure": "a measured one from the Crystallography Open Database"}, "values": {"band_gap_by_r²SCAN0_in_eV": 3.06}, "notes_on_the_results": {"notes": ["Band gap (r²SCAN0): 3.06 eV, indirect, from Γ to a point near k = (0.85, 0, 0). The least direct gap is 3.74 eV, at Γ. r²SCAN's own gap is 1.84 eV, and its least direct gap is 2.36 eV. Here k is in the reciprocal axes of the conventional cell."]}, "run_times": {"this_calculation": ["r²SCAN0 single point with band energies (2 atoms, 6×6×6 k-mesh, bands at 2 k-points): 38 s on 16 vCPUs (Intel Xeon)."]}}